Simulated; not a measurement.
{"formula": "Sc3Ta3Ru10B4", "space_group": "Amm2", "property": "relaxed structure and formation energy", "method": {"name": "r²SCAN", "program": "dft", "known_error": "On alloys and other crystals with few anions or none in our tests, it missed measured formation enthalpies by 0.05 eV per atom and volumes by 1.5% on average. Its competing phases and elements may have used any of our builds. Put on one zero, their energies agreed within 0.13 meV per atom in nine of ten, but about one magnetic run in fifty ended in another state."}, "notes": ["A learned potential took the relaxation's first steps, and DFT finished it. No distortion of lower symmetry was looked for, except any that an order of spins or orbitals brings, so the crystal may be unstable against one.", "The values with spin–orbit coupling rest on a further run, with no atom moved. All the others leave it out.", "The hull is built from a list of measured and predicted phases of these elements, in the same method. Most of those were relaxed by a learned potential and then loosely by DFT, which in a few left the potential's cell as it was.", "In our tests the cohesive energies of 22 transition metals missed by 0.4 eV per atom on average, and a compound carries its elements' errors in proportion.", "The states at the Fermi level are averaged over about 0.1 eV.", "A label such as Sc1 counts that element's sites, in the structure's order.", "Our list of phases has no other structure of this formula, so none was compared."], "structure": {"cell": {"a": 3.054, "b": 13.292, "c": 13.306}, "sites": [["Sc", "2a", 0, 0, 0], ["Sc", "4d", 0, 0.1747, 0.3242], ["Ta", "2a", 0, 0, 0.6503], ["Ta", "4d", 0, 0.2479, 0.0734], ["Ru", "2b", 0.5, 0, 0.3271], ["Ru", "2b", 0.5, 0, 0.8196], ["Ru", "4e", 0.5, 0.1025, 0.5081], ["Ru", "4e", 0.5, 0.1055, 0.1485], ["Ru", "4e", 0.5, 0.1727, 0.7153], ["Ru", "4e", 0.5, 0.1765, 0.9287], ["B", "2a", 0, 0, 0.2047], ["B", "2a", 0, 0, 0.4454], ["B", "4d", 0, 0.1224, 0.8237]], "relaxed_in": "r²SCAN", "before_relaxation": {"source": "a guess, made by putting other elements into another crystal's structure, and relaxing or resizing it with learned potentials", "space_group": "Amm2", "cell": {"a": 3.051, "b": 13.303, "c": 13.312}, "sites": [["Sc", "2a", 0, 0, 0], ["Sc", "4d", 0, 0.1747, 0.3229], ["Ta", "2a", 0, 0, 0.6487], ["Ta", "4d", 0, 0.2475, 0.0724], ["Ru", "2b", 0.5, 0, 0.3261], ["Ru", "2b", 0.5, 0, 0.8197], ["Ru", "4e", 0.5, 0.1035, 0.5063], ["Ru", "4e", 0.5, 0.1059, 0.1476], ["Ru", "4e", 0.5, 0.173, 0.7143], ["Ru", "4e", 0.5, 0.1769, 0.9277], ["B", "2a", 0, 0, 0.203], ["B", "2a", 0, 0, 0.4467], ["B", "4d", 0, 0.1221, 0.8222]]}}, "values": {"formation_energy_eV_per_atom": -0.641, "energy_above_hull_meV_per_atom": 3, "cohesive_energy_eV_per_atom": 6.82, "band_gap_eV": 0.0, "states_at_fermi_level_per_eV_per_atom": 0.61, "unenhanced_sommerfeld_coefficient_mJ_per_K2_per_mol_of_atoms": 1.43, "density_g_per_cm3": 10.65, "volume_Å3_per_atom": 13.5, "magnetic_order": "none", "formation_energy_with_spin_orbit_eV_per_atom": -0.642, "band_gap_with_spin_orbit_eV": 0.0, "states_at_fermi_level_with_spin_orbit_per_eV_per_atom": 0.6, "dimensions_of_bonding": 3, "is_polar": true, "nearest_neighbours_Å": {"Ru–B": 2.19, "Ta–Ru": 2.63, "Sc–B": 2.7}, "neighbours": {"Sc1": "3 B (1 at 2.72 and 2 at 2.86 Å), 10 Ru (2 at 2.85, 4 at 2.86 and 4 at 2.96 Å), 2 Sc at 3.05 Å and 2 Ta at 3.44 Å", "Sc2": "3 B (1 at 2.70, 1 at 2.81 and 1 at 2.83 Å), 10 Ru at 2.78 to 3.04 Å, 2 Sc at 3.05 Å and 2 Ta at 3.47 and 3.48 Å", "Ta1": "10 Ru (2 at 2.72, 4 at 2.79 and 4 at 2.89 Å), 3 B (1 at 2.73 and 2 at 2.82 Å) and 4 Ta (2 at 3.05 and 2 at 3.50 Å)", "Ta2": "8 Ru (4 at 2.63 and 4 at 2.65 Å), 3 Ta (2 at 3.05 and 1 at 3.50 Å) and 3 Sc (1 at 3.44, 1 at 3.47 and 1 at 3.48 Å)", "Ru1": "4 B (2 at 2.19 and 2 at 2.23 Å), 6 Ru (2 at 2.76, 2 at 2.77 and 2 at 3.05 Å) and 4 Sc at 2.78 Å", "Ru2": "4 B at 2.23 Å, 6 Ru (2 at 2.68, 2 at 2.76 and 2 at 3.05 Å), 2 Ta at 2.72 Å and 2 Sc at 2.85 Å", "Ru3 and Ru5": "2 B at 2.20 to 2.21 Å (87 to 88° apart), 4 Ta at 2.65 to 2.89 Å, 6 Ru at 2.68 to 3.12 Å and 2 Sc at 2.92 to 3.04 Å", "Ru4 and Ru6": "2 B at 2.19 to 2.20 Å (88° apart), 2 Ta at 2.63 Å, 6 Ru at 2.76 to 3.12 Å and 4 Sc at 2.86 to 2.96 Å", "B1": "6 Ru (4 at 2.20 and 2 at 2.23 Å) and 3 Sc (1 at 2.72 and 2 at 2.81 Å)", "B2 and B3": "6 Ru at 2.19 to 2.23 Å, 1 Ta at 2.73 to 2.82 Å and 2 Sc at 2.70 to 2.86 Å"}, "lowest_mixture_of_other_formulas": [{"formula": "ScTa2Ru5B2", "space_group": "Cmmm", "share_of_atoms": 0.625, "formation_energy_eV_per_atom": -0.641, "structure_is_by_analogy": true}, {"formula": "Sc2Ru5B4", "space_group": "Pbam", "share_of_atoms": 0.206, "formation_energy_eV_per_atom": -0.683, "structure_is_from": "the Materials Project"}, {"formula": "Sc2TaRu3", "space_group": "Cmmm", "share_of_atoms": 0.15, "formation_energy_eV_per_atom": -0.687, "structure_is_by_analogy": true}, {"formula": "Ru", "share_of_atoms": 0.019}], "energy_above_that_mixture_meV_per_atom": 3}, "notes_on_the_results": {"notes": ["The formation energy is relative to hcp Sc (ferromagnetic in r²SCAN, unlike the real metal; the moments lower that metal by about 40 meV per Sc atom), bcc Ta, hcp Ru and α-rhombohedral B.", "The relaxed crystal is itself among the listed phases, one built by analogy with a form of Sc₃Nb₃Ru₁₀B₄.", "No lower state came from starting with parallel or opposed spins."]}, "run_times": {"relaxation_and_ground_state": ["The learned potential PET-MAD, first guess at the structure, which DFT may not use (20 atoms): 10 s on 4 vCPUs (Intel Xeon).", "r²SCAN single point, 3 runs (20 atoms): from 37 s (112 k-points, light settings) to 53 s (32 k-points, spin-polarised) on 4 vCPUs (Intel Xeon), summing to 2.3 min.", "r²SCAN single point, 12 runs: from 16 s to 80 s (both of those: 20 atoms, 112 k-points, spin-polarised, light settings) on 16 vCPUs (Intel Xeon), summing to 7.7 min.", "r²SCAN relaxation (20 atoms, 128 k-points, 5 steps): 18 s on 16 vCPUs (Intel Xeon).", "r²SCAN single point with band energies (20 atoms, 162 k-points, bands at 139 k-points): 48 s on 16 vCPUs (Intel Xeon).", "r²SCAN single point with density of states (20 atoms, 90 k-points, 720-point k-mesh for the density of states): 45 s on 16 vCPUs (Intel Xeon).", "r²SCAN+SOC single point with density of states (20 atoms, 90 k-points, 720-point k-mesh for the density of states): 3.3 min on 16 vCPUs (Intel Xeon).", "Together these used 3.6 vCPU-hours."]}}